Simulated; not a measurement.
{"formula": "YZn3", "space_group": "Pnma", "property": "surface energy and work function", "of": {"face": "(1 0 0)", "terminations": ["half a plane of Zn, with Zn at 0.31 Å and Zn at 0.81 Å beneath it as cut", "half a plane of Zn, with YZn at 0.91 Å beneath it as cut"]}, "method": {"name": "r²SCAN on a slab", "program": "dft", "known_error": "In our r²SCAN tests, work functions were 0.2 eV too low on average and up to 0.7 (37 faces of 16 crystals), and five elements' mean surface energies within 21% of measurement; compounds' are untested."}, "notes": ["The surface stress is rough: in our test on one face of a metal, it went from 0.8 to 1.9 N/m with the mesh and the thickness.", "The cut leaves half of one plane on each side, and a face that ends in a whole plane can have very different values.", "The cut breaks 26.5 Y–Zn (2.97 to 3.41 Å) and 17.3 Zn–Zn (2.54 to 2.80 Å) bonds per nm², for the two new faces together.", "The slab's two sides differ, so its energy and stress are their means, and any pair of numbers is in the order of the terminations.", "The slab is bare and stoichiometric. A learned potential (PET-OMat) chose its cut and starting positions, from which r²SCAN relaxed it, with its middle held. A reconstruction may have been missed, and no other thickness was tried."], "structure": {"cell": {"a": 6.644, "b": 4.338, "c": 10.009}, "sites": [["Y", "4c", 0.2202, 0.25, 0.1601], ["Zn", "4c", 0.0845, 0.25, 0.8541], ["Zn", "4c", 0.2761, 0.25, 0.4554], ["Zn", "4c", 0.4619, 0.25, 0.8931]], "relaxed_in": "r²SCAN", "starting_structure": "a measured one from the Crystallography Open Database", "slab": {"atoms": 64, "thickness_A": 13.3, "surface_cell": {"a": 8.68, "b": 10.01, "gamma": 90.0}}}, "values": {"mean_surface_energy_J_per_m2": 1.36, "work_function_eV": [4.16, 3.51], "mean_tensile_surface_stress_averaged_over_directions_N_per_m": 0.5, "outer_atoms_move_out_from_slab_middle_A": [{"Zn": -0.21}, {"Zn": -0.2}]}, "ground_state": {"method": "r²SCAN", "program": "dft", "energy_above_hull_meV_per_atom": 0, "magnetic_order": "none"}, "notes_on_the_results": {"notes": ["Another cut of this face gives 1.32 J/m², as the mean of its two sides.", "Another cut of this face gives 1.42 J/m²."]}, "run_times": {"this_property": ["The learned potential PET-OMat, first guess at the structure, which DFT may not use (16 atoms): 11 s on 4 vCPUs (Intel Xeon).", "The learned potential PET-OMat, screening and relaxations of candidate slabs, 3 runs (at most 112 atoms): from 65 s (1 face) to 5.1 min (14 faces) on 16 vCPUs (AMD EPYC), summing to 7.4 min.", "r²SCAN relaxation in a fixed cell, 6 runs (cell with vacuum): from 26 s (32 atoms, 27 k-points, 5 steps) to 2.6 min (64 atoms, 20 k-points, 5 steps) on 16 vCPUs (AMD EPYC), summing to 5.9 min.", "r²SCAN single point, 10 runs: from 17 s (16 atoms, 819 k-points) to 2.1 min (64 atoms, 42 k-points, cell with vacuum) on 16 vCPUs (AMD EPYC), summing to 7.8 min.", "Together these used 5.6 vCPU-hours.", "These runs were for 6 cuts of its faces together."]}}